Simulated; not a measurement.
{"formula": "Sr2CeThN4", "space_group": "P2/m", "property": "Bader charges", "method": {"name": "r²SCAN, with Bader's analysis of the density", "program": "our DFT code", "known_error": "In our tests on over 100 crystals, our DFT code's and VASP's mean charges of an element differed by 0.01 e in the median, and by about 0.3 e at most, in perchlorates, where our DFT code's match a calculation with all the electrons."}, "notes": ["Sites are numbered by element in the order of the structure's list, and are given only where an element's atoms differ by 0.05 e or more.", "A Bader charge is not an oxidation state: in a salt it's usually smaller, and in an alloy it also counts how the atoms share the space.", "Our own script averages the atoms' charges, and gives any maximum of the density on a bond between two like atoms of a non-metal or metalloid to those atoms.", "The values leave out spin–orbit coupling.", "The remaining notes are on the crystal's structure and ground state.", "The gap in r²SCAN is typically 20 to 30% too narrow, by our tests.", "With spin–orbit coupling a gap in r²SCAN is usually too narrow, so it needn't be nearer the real one than the gap without."], "structure": {"cell": {"a": 6.376, "b": 3.685, "c": 6.4, "beta": 109.38}, "sites": [["Sr", "1a", 0, 0, 0], ["Sr", "1e", 0.5, 0.5, 0], ["Ce", "1f", 0, 0.5, 0.5], ["Th", "1g", 0.5, 0, 0.5], ["N", "2m", 0.233, 0, 0.7082], ["N", "2n", 0.2599, 0.5, 0.2902]], "relaxed_in": "r²SCAN", "starting_structure": "a calculated one from the Alexandria database"}, "values": {"mean_charges_e": {"Sr": 1.44, "Ce": 1.99, "Th": 2.34, "N": -1.8}, "charges_of_unlike_sites_e": {"N1": -1.77, "N2": -1.83}, "mean_basin_volumes_Å3": {"Sr": 17.8, "Ce": 17.3, "Th": 19.2, "N": 17.4}}, "ground_state": {"method": "r²SCAN", "program": "our DFT code", "energy_above_hull_meV_per_atom": 5, "magnetic_order": "none"}, "run_times": {"this_property": ["Our DFT code, r²SCAN single point with Bader charges (8 atoms, 250 k-points): 60 s on 4 vCPUs (Intel Xeon)."]}}